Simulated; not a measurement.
{"formula": "YAuTe2", "space_group": "Amm2", "property": "Seebeck coefficient against doping and temperature", "of": {"carriers": "electrons"}, "method": {"name": "Boltzmann equation at a constant relaxation time, on HSE06's bands with spin–orbit coupling, as our own script fitted them to its levels and r²SCAN's", "program": "The DFT code and BoltzTraP2 26.3.1", "known_error": "In our tests on five undoped semimetals at 300 K, it had the wrong sign in two, and missed the measured coefficients by 8 to 79 μV/K, while it gave another, Fe₂VAl, a false gap of about 1 eV. In later tests with the DFT code on ScAs and WSi₂, whose bands overlap by over 1 eV, it had the right signs, and missed their small coefficients by up to 7 μV/K. Our only test on a doped crystal whose bands overlap by over 0.1 eV in r²SCAN was Cu₃SbSe₄, which is really a semiconductor, and there it missed measured coefficients by up to 370 μV/K."}, "notes": ["Each mass is that of one parabolic band with as many electrons and the same conductivity or Seebeck coefficient. Those are of the electrons alone, and count the undoped crystal's own among them. The Seebeck mass is null where no such band was found.", "While one sign of carrier conducts, the coefficient depends on how the relaxation time changes with energy, and not on its length. The second set of values has scattering in proportion to the density of states, which in doped crystals missed measurements by more, nearly always falling short, and sometimes had the wrong sign. Among undoped semimetals it had the measured sign in CoSi, NbP, NbAs, TaAs and ScAs, but on r²SCAN's bands not in Fe₂VAl.", "Doping only moves the Fermi level in the static crystal's bands, which is crude at 10²¹ per cm³. Phonon drag and polarons are left out, and whether the crystal can be so doped or so heated isn't calculated."], "caution": "Some of these results are doubtful; see the notes after them.", "values": {"net_doping_per_cm3": [1e+18, 1e+19, 1e+20, 1e+21], "seebeck_coefficient_microvolt_per_K": {"300 K": [-1, -1, -1, 0], "600 K": [-2, -2, -2, 0], "900 K": [-3, -3, -3, -1]}, "seebeck_coefficient_with_scattering_by_density_of_states_microvolt_per_K": {"300 K": [-2, -2, -2, 0], "600 K": [-4, -4, -4, -1], "900 K": [-8, -8, -7, -2]}, "seebeck_coefficient_by_axis_microvolt_per_K": {"a": {"300 K": [-1, -1, -1, 0], "600 K": [-1, -1, -1, 0], "900 K": [-2, -2, -2, 0]}, "b": {"300 K": [-1, -1, -1, 0], "600 K": [-2, -2, -2, -1], "900 K": [-4, -4, -3, -2]}, "c": {"300 K": [2, 2, 1, -1], "600 K": [10, 10, 8, -2], "900 K": [45, 44, 39, 5]}}, "conductivity_over_relaxation_time_1e18_per_ohm_m_s": {"300 K": [500, 500, 510, 510], "600 K": [500, 500, 500, 510], "900 K": [500, 500, 500, 510]}, "conductivity_over_relaxation_time_by_axis_1e18_per_ohm_m_s": {"a": {"300 K": [740, 740, 740, 750], "600 K": [740, 740, 740, 750], "900 K": [740, 740, 740, 740]}, "b": {"300 K": [770, 770, 770, 780], "600 K": [770, 770, 770, 780], "900 K": [760, 760, 770, 780]}, "c": {"300 K": [3.2, 3.2, 3.2, 3.2], "600 K": [3.2, 3.2, 3.2, 3.2], "900 K": [3.5, 3.5, 3.5, 3.2]}}, "undoped_seebeck_coefficient_microvolt_per_K": {"300 K": -1, "600 K": -2, "900 K": -3}, "undoped_seebeck_coefficient_with_scattering_by_density_of_states_microvolt_per_K": {"300 K": -2, "600 K": -4, "900 K": -8}, "undoped_seebeck_coefficient_by_axis_microvolt_per_K": {"a": {"300 K": -1, "600 K": -1, "900 K": -2}, "b": {"300 K": -1, "600 K": -2, "900 K": -4}, "c": {"300 K": 2, "600 K": 10, "900 K": 45}}, "undoped_conductivity_over_relaxation_time_1e18_per_ohm_m_s": {"300 K": 500, "600 K": 500, "900 K": 500}, "undoped_conductivity_over_relaxation_time_by_axis_1e18_per_ohm_m_s": {"a": {"300 K": 740, "600 K": 740, "900 K": 740}, "b": {"300 K": 770, "600 K": 770, "900 K": 760}, "c": {"300 K": 3.2, "600 K": 3.2, "900 K": 3.5}}, "undoped_carriers_of_each_sign_per_cm3": {"300 K": 3.3e+21, "600 K": 3.3e+21, "900 K": 3.3e+21}, "fermi_level_above_the_conduction_band_bottom_eV": {"300 K": [1.4, 1.4, 1.41, 1.57], "600 K": [1.4, 1.4, 1.42, 1.57], "900 K": [1.4, 1.4, 1.42, 1.57]}, "conductivity_mass_in_electron_masses": {"300 K": [0.37, 0.37, 0.37, 0.38], "600 K": [0.37, 0.37, 0.37, 0.38], "900 K": [0.37, 0.37, 0.37, 0.38]}, "seebeck_mass_in_electron_masses": {"300 K": [0.37, 0.37, 0.4, null], "600 K": [0.38, 0.38, 0.37, 0.33], "900 K": [0.38, 0.38, 0.37, 0.33]}, "highest_power_factor_over_relaxation_time_1e10_W_per_m_K2_s": {"300 K": 0.076, "600 K": 0.17, "900 K": 0.38}, "doping_at_that_power_factor_per_cm3": {"300 K": 1e+20, "600 K": 1e+17, "900 K": 1e+17}, "seebeck_coefficient_at_that_power_factor_microvolt_per_K": {"300 K": -1, "600 K": -2, "900 K": -3}, "overlap_of_these_bands_eV": 3.23}, "structure": {"cell": {"a": 4.051, "b": 4.036, "c": 13.188}, "sites": [["Y", "2a", 0, 0, 0], ["Au", "2b", 0.5, 0, 0.1843], ["Te", "2a", 0, 0, 0.6827], ["Te", "2b", 0.5, 0, 0.4094]], "relaxed_in": "r²SCAN+rVV10", "starting_structure": "a calculated one from the Alexandria database"}, "ground_state": {"method": "r²SCAN+rVV10", "program": "dft", "energy_above_hull_meV_per_atom": 43, "magnetic_order": "none"}, "notes_on_the_results": {"notes": ["The bands are r²SCAN's, corrected by a fit to HSE06's own levels at 70 k-points. Near the edges the fit misses a point that is left out of it by about 10 meV, on average.", "The bands have an overlap of 3.23 eV, against an overlap of 2.95 eV in r²SCAN with spin–orbit coupling. A narrow gap or an overlap can change much with the method, and these results with it.", "Within 0.3 eV of their bottom, the conduction bands have minima at a point near k = (0.5, 0.46, 0) (2 valleys, in one spin–orbit branch) and at the zone-boundary point k = (0.5, 0.5, 0.5) (2 valleys, in one spin–orbit branch, 0.17 eV higher). Here k is in the reciprocal axes of the conventional cell. Valleys with a barrier of under 15 meV between them count as one. Where the coupling parts the spins, a valley that is named for a point may lie beside it.", "BoltzTraP2 interpolated the bands from 838 k-points that symmetry leaves distinct, and misses further points in and around the overlap by about 10 meV.", "If the real crystal has a gap, even HSE06 may leave it too narrow or closed, since the structure was relaxed without one, which can move the bonds that set it.", "The undoped crystal's own electrons and holes change the coefficient by 10 μV/K or more up to 10²¹ per cm³ at 300 K, up to 10²¹ at 600 K and up to 10²¹ at 900 K, and the second set's often at heavier doping and lower temperature too. Those values hang on the overlap, and on giving electrons and holes the same relaxation time.", "The undoped values hang on the overlap, and the coefficient above all on the assumption that electrons and holes have the same relaxation time.", "The values without an axis are for grains of all orientations side by side. It can conduct under 5% as well along c as it does at best, so the coefficient there is of little use, and a few carriers of the other sign can set it.", "The highest power factor is sought among the dopings of 10¹⁷ to 10²¹ per cm³ that give the coefficient the carriers' own sign, and leave the Fermi level within 0.5 eV of the overlap. At 600 and 900 K it is still rising at one of those limits. At 300, 600 and 900 K its coefficient is under 100 μV/K in size, so the carriers' own conduction of heat would leave a poor thermoelectric."]}, "run_times": {"this_property": ["r²SCAN single point, 2 runs (4 atoms): 7 s (120 k-points) and 55 s (1,944 k-points) on 4 vCPUs (AMD EPYC).", "r²SCAN single point with band energies (4 atoms, 400 k-points, bands at 351 k-points): 32 s on 4 vCPUs (AMD EPYC).", "r²SCAN+SOC single point with band energies, 11 runs (4 atoms, 480 k-points): from 13 s (bands at 6 k-points) to 47 s (bands at 125 k-points) on 16 vCPUs (Intel Xeon), summing to 4.6 min.", "Gaussian-process model of a hybrid's correction to the bands, 4 runs: 1 s each on 4 vCPUs (Intel Xeon), summing to 4 s.", "HSE06+SOC single point with band energies, 3 runs (4 atoms, 75 k-points, light settings): from 49 s to 2.2 min (both of those: bands at 16 k-points) on 16 vCPUs, summing to 3.9 min.", "BoltzTraP2, band interpolation and Boltzmann transport (4 atoms, 18 bands, 838 irreducible k-points): 40 s on 4 vCPUs (Intel Xeon).", "BoltzTraP2, band interpolation and search for valleys (4 atoms, 18 bands, 838 irreducible k-points): 29 s on 4 vCPUs (Intel Xeon).", "Together these used 2.4 vCPU-hours."]}}